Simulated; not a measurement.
{"material": "bilayer MnS₂", "family": "van der Waals bilayers", "design": {"layer": "MnS2"}, "method": "The DFT code. r²SCAN+rVV10 with PAW at 500 eV (700 eV for the lattice) and 0.1 eV of Gaussian smearing, on two layers in about 14 Å or more of vacuum. The lattice and atoms are relaxed, and again with the layers pressed up to 1.2 Å closer, and the lower minimum is kept. Then one layer is moved in steps of 0.1 to 0.25 Å, and the planes of atoms are nudged. Band gaps are found on a k-mesh, where any spin–orbit shift is r²SCAN's, and any shift to HSE06 is interpolated from a mesh that may be coarser.", "check_against_measurements": {"summary": "Against the shear modes of few-layer graphene, hBN and 18 stacks of chalcogenides, measured by Raman scattering or pump and probe, the mean shear stiffness was 38% off in a change between two of them, and it met the check's bar only without Bi₂Te₃ (Zhao et al., 2014), which had been set aside beforehand. It was too low in every case, and by 26 to 62% in the tellurides, among them MnBi₂Te₄ (Bartram et al., 2022), the only magnet or ternary, and one crystal's softer direction was threefold off (Froehlicher et al., 2017). Against breathing modes the normal stiffness was too low in 17 of 20 crystals, and most of its error is from Bi₂Te₃ and MnBi₂Te₄, whose measurements others contradict. The gap was 0.15 Å wider on average than 26 bulk crystals' (Crystallography Open Database), or 0.08 Å without the four whose outermost atoms are pnictogens. The work of separation missed its bar, and at 0.19 J/m² off in a change did no better than predicting none.", "properties": {"shear stiffness": {"bar": "met", "least_change_taken_as_resolved": "40%"}, "normal stiffness": {"bar": "missed, with an error in a change of 76% on all 20 crystals, against a bar of 28%, and 104% for predicting no change", "least_change_taken_as_resolved": "80%"}, "gap between the layers": {"bar": "missed, with an error in a change of 0.33 Å, against a bar of 0.15, and 0.64 for predicting no change", "least_change_taken_as_resolved": "0.35 Å"}}, "failed": {"work of separation": "an error in a change of 0.19 J/m², against a bar of 0.10 and 0.19 for predicting no change"}}, "no_result": "The stack has no clear minimum of energy near its relaxed structure.", "run_times": ["r²SCAN+rVV10 relaxation of the lattice in the DFT code, 2 runs (6 atoms): 37 to 88 s each on 16 vCPUs (AMD EPYC).", "r²SCAN+rVV10 relaxation, 3 runs (3 to 6 atoms): 8 to 15 s each on 16 vCPUs (AMD EPYC).", "r²SCAN+rVV10 single points, 13 runs (6 atoms): 9 to 165 s each on 16 vCPUs (AMD EPYC, Intel Xeon)."]}